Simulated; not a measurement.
{"material": "Ni(001) on RuSi(110) (caesium chloride structure)", "family": "metal films on ceramics with which they would react", "design": {"metal": "Ni(001)", "substrate": "RuSi(110)"}, "interface": "Ni(001) on RuSi(110) (caesium chloride structure)", "metal_structure": "fcc", "model": "A clean film on a clean face, at 0 K. It is strained to a common cell with at least six of its atoms to a layer, and never to a smaller one or a multiple of that, even where the two lattices match, so it usually meets the face at many different sites. The work of adhesion is the work to part them, or twice the metal's surface energy if that is less. The contact angle follows from it by the Young–Dupré equation.", "method": "r²SCAN+rVV10 with PAW at 450 eV, in the DFT code. The learned potential PET-MAD searched for the face's reconstruction and the film's placing, and DFT relaxed the lowest that it found, with the ceramic's lower half held and the film's outer layers rigid. There is no dipole correction. Each material's crystal and surface energy, and an insulator's band edges, were calculated once beforehand, and aren't among this design's timed runs.", "check_against_measurements": {"summary": "This method failed its check. On 45 pairs that would react, changes in the work of adhesion were 1.3 J/m² from those of liquid drops, mostly read at second hand, where 0.45 was allowed and predicting none gives 0.94. Under half of the large changes had the right sign. The drops' works were divided by 0.78, for temperature. A real drop lies on the products of its reaction, while this film lies on the unreacted crystal. The angle was not scored, and the height and any barrier are unchecked.", "properties": {}}, "warnings": ["The pair was screened for reactions by a potential with no spin, which can miss this metal's."], "work_of_adhesion_J_per_m2": 4.46, "work_to_part_J_per_m2": 4.46, "work_to_part_before_sides_relax_J_per_m2": 4.68, "work_to_part_by_PET_MAD_J_per_m2": 4.26, "given_back_as_sides_relax_J_per_m2": {"film": 0.11, "ceramic": 0.11}, "contact_angle_degrees": 58, "metal_surface_energy_J_per_m2": 2.91, "ceramic_surface_energy_mean_of_both_faces_J_per_m2": 2.08, "first_layer_above_highest_ceramic_atom_angstrom": 1.78, "first_layer_to_nearest_ceramic_atom": {"Ni–Si": {"least_angstrom": 2.31, "mean_angstrom": 2.41, "film_atoms": 6, "film_atoms_near_the_least": 5, "near_means_within_angstrom": 0.35}, "Ni–Ru": {"least_angstrom": 2.52, "mean_angstrom": 2.6, "film_atoms": 6, "film_atoms_near_the_least": 6, "near_means_within_angstrom": 0.35}}, "in_the_top_angstrom_of_a_cell_of_the_bare_face": "1 Si and 1 Ru", "area_angstrom2": 35.9, "film_principal_strains": [0.0275, -0.0313], "angle_as_laid_between_film_shortest_in_plane_bond_and_face_shortest_repeat_degrees": 35.3, "k_mesh": [5, 4, 1], "crystals": ["RuSi is indexed in Pm-3m, with a = 2.908 Å, as DFT relaxed it. It started from the Materials Project's entry mp-381, which PET-MAD relaxed first."], "structure_relaxed_by_PET_MAD": {"cell_angstrom": [[-4.113, 2.908, 0.0], [-4.113, -5.816, 0.0], [0.0, 0.0, 24.43]], "elements": ["Si", "Si", "Si", "Ru", "Ru", "Ru", "Si", "Si", "Si", "Ru", "Ru", "Ru", "Si", "Si", "Si", "Ru", "Ru", "Ru", "Si", "Si", "Si", "Ru", "Ru", "Ru", "Ni", "Ni", "Ni", "Ni", "Ni", "Ni", "Ni", "Ni", "Ni", "Ni", "Ni", "Ni", "Ni", "Ni", "Ni", "Ni", "Ni", "Ni", "Ni", "Ni", "Ni", "Ni", "Ni", "Ni"], "positions_angstrom": [[-6.166, -1.45, 5.5], [-6.166, -4.359, 5.5], [-2.054, -1.45, 5.5], [-4.112, -2.909, 5.63], [-4.112, 2.907, 5.63], [-4.112, -0.001, 5.63], [-4.113, -1.454, 7.602], [-4.113, -4.362, 7.602], [-4.113, 1.454, 7.602], [-6.169, -2.908, 7.602], [-2.056, -0.0, 7.602], [-2.056, -2.908, 7.602], [-6.195, -1.473, 9.636], [-2.06, 1.456, 9.712], [-2.034, -1.432, 9.642], [-4.145, -2.901, 9.641], [-0.004, 0.004, 9.584], [-4.078, -0.004, 9.634], [-4.094, -1.458, 11.719], [-4.212, -4.17, 11.969], [-4.027, 1.296, 11.97], [-6.268, -2.87, 11.664], [-1.967, -0.026, 11.671], [-6.156, -0.001, 11.556], [-6.193, -4.34, 13.764], [-4.704, -2.466, 13.691], [-7.714, -6.188, 13.678], [-8.245, -2.888, 13.598], [-6.798, -1.019, 13.75], [-9.736, -4.725, 13.747], [-7.949, -4.539, 15.469], [-6.517, -2.656, 15.457], [-5.168, -0.69, 15.472], [-5.89, -6.003, 15.457], [-4.458, -4.121, 15.47], [-3.128, -2.148, 15.474], [-6.204, -4.33, 17.196], [-4.833, -2.391, 17.196], [-7.575, -6.268, 17.196], [-8.26, -2.876, 17.196], [-6.889, -0.937, 17.196], [-9.631, -4.814, 17.196], [-7.917, -4.572, 18.93], [-6.546, -2.633, 18.93], [-5.176, -0.694, 18.93], [-5.861, -6.026, 18.93], [-4.49, -4.087, 18.93], [-3.119, -2.148, 18.93]]}, "structure_relaxed_by_DFT": {"cell_angstrom": [[-4.113, 2.908, 0.0], [-4.113, -5.816, 0.0], [0.0, 0.0, 24.43]], "elements": ["Si", "Si", "Si", "Ru", "Ru", "Ru", "Si", "Si", "Si", "Ru", "Ru", "Ru", "Si", "Si", "Si", "Ru", "Ru", "Ru", "Si", "Si", "Si", "Ru", "Ru", "Ru", "Ni", "Ni", "Ni", "Ni", "Ni", "Ni", "Ni", "Ni", "Ni", "Ni", "Ni", "Ni", "Ni", "Ni", "Ni", "Ni", "Ni", "Ni", "Ni", "Ni", "Ni", "Ni", "Ni", "Ni"], "positions_angstrom": [[-6.166, -1.45, 5.5], [-6.166, -4.359, 5.5], [-2.054, -1.45, 5.5], [-4.112, -2.909, 5.63], [-4.112, 2.907, 5.63], [-4.112, -0.001, 5.63], [-4.113, -1.454, 7.602], [-4.113, -4.362, 7.602], [-4.113, 1.454, 7.602], [-6.169, -2.908, 7.602], [-2.056, 0.0, 7.602], [-2.056, -2.908, 7.602], [-6.188, -1.474, 9.622], [-2.058, 1.455, 9.668], [-2.031, -1.433, 9.628], [-4.143, -2.91, 9.64], [-0.003, -0.001, 9.556], [-4.076, -0.006, 9.627], [-4.092, -1.457, 11.691], [-4.21, -4.191, 11.927], [-4.033, 1.325, 11.923], [-6.275, -2.879, 11.636], [-1.964, -0.015, 11.644], [-6.15, -0.002, 11.548], [-6.193, -4.34, 13.768], [-4.718, -2.46, 13.687], [-7.713, -6.183, 13.669], [-8.244, -2.884, 13.611], [-6.825, -0.991, 13.764], [-9.72, -4.739, 13.761], [-7.943, -4.546, 15.478], [-6.523, -2.652, 15.458], [-5.174, -0.689, 15.469], [-5.888, -6.006, 15.461], [-4.468, -4.113, 15.481], [-3.13, -2.145, 15.473], [-6.206, -4.328, 17.212], [-4.835, -2.389, 17.212], [-7.577, -6.267, 17.212], [-8.262, -2.874, 17.212], [-6.892, -0.935, 17.212], [-9.633, -4.813, 17.212], [-7.92, -4.57, 18.946], [-6.549, -2.632, 18.946], [-5.178, -0.693, 18.946], [-5.863, -6.024, 18.946], [-4.492, -4.086, 18.946], [-3.122, -2.147, 18.946]]}, "notes_on_the_results": {"warnings": ["The ceramic itself would cleave for less than the work of adhesion, at 4.16 J/m².", "By PET-MAD's energies of known phases, these two would react, by 0.16 eV an atom. This is their contact before any new phase has grown."]}, "run_times": ["search of a film's placings with PET-MAD (48 atoms): 34 s on 16 vCPUs (Intel Xeon).", "r²SCAN+rVV10 relaxation of a slab, 5 runs (24 to 48 atoms): 39 to 839 s each on 16 vCPUs (AMD EPYC, Intel Xeon)."]}